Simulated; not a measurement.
{"formula": "BaHfF6", "space_group": "Cmme", "property": "refractive index and optical absorption", "method": {"name": "r²SCAN by independent particles, moved to HSE06's gap, without excitons, local fields, phonons or spin–orbit coupling", "program": "dft", "known_error": "In our tests on 54 crystals with direct gaps over 1.2 eV, it missed the refractive index measured below the gap by 3% on average, while Abbe numbers were about a quarter too high, and absorption near the edge was often only half the measured."}, "notes": ["The onsets rest on HSE06's gap, which is too narrow in such halides, and leave out excitons, which lower a real edge and so take back part of that error. In our tests on five, that gap lay from 1.5 eV under the measured edge of absorption to 0.3 above it.", "Coordinates of k are in the reciprocal axes of the conventional cell.", "The remaining notes are on the crystal's structure and ground state.", "The gap of a halide in r²SCAN is typically 25 to 35% too narrow, by our tests.", "With spin–orbit coupling a gap in r²SCAN is usually too narrow, so it needn't be nearer the real one than the gap without."], "caution": "Some of these results are doubtful; see the notes after them.", "structure": {"cell": {"a": 7.578, "b": 11.487, "c": 5.459}, "sites": [["Ba", "4g", 0, 0.25, 0.4375], ["Hf", "4a", 0.25, 0, 0], ["F", "8m", 0, 0.0656, 0.1571], ["F", "16o", 0.1922, 0.1259, 0.7525]], "relaxed_in": "r²SCAN", "starting_structure": "a calculated one from the Materials Project"}, "values": {"refractive_index_at_long_wavelengths": 1.54, "electronic_permittivity": 2.37, "refractive_index_at_589_nm": 1.55, "refractive_index_at_589_nm_by_polarisation": {"along a": 1.54, "along b": 1.56, "along c": 1.55}, "birefringence_at_long_wavelengths": 0.017, "birefringence_at_589_nm": 0.018, "abbe_number": 94, "onset_of_direct_absorption_at_1_per_μm_eV": 9.68, "onset_above_band_gap_eV": 0.16, "onset_of_direct_absorption_at_10_per_μm_eV": 9.89, "direct_absorption_at_589_nm_per_μm": 0, "efficiency_of_an_ideal_solar_cell_0.5_μm_thick_by_direct_absorption_percent": 0.0}, "ground_state": {"method": "r²SCAN", "program": "dft", "energy_above_hull_meV_per_atom": 9, "magnetic_order": "none"}, "notes_on_the_results": {"notes": ["Every transition is moved up by 1.48 eV, which makes the least direct gap 9.58 eV, as in HSE06. The band gap in HSE06 is 9.53 eV, and without phonons nothing is absorbed between the two.", "The transition across r²SCAN's least direct gap, at the zone-boundary point k = (0, 1, 0), is forbidden or nearly so: its Kane energy 2|p|²/m is under 0.01 eV. The first transition at that point whose mean Kane energy is 1 eV or more lies 0.59 eV higher.", "The polarisations' onsets lie close together: their spread, from where one reaches 1 per μm to where all do, is 0.04 eV.", "Up to 17 eV, the mean ε₂, smoothed, has peaks of 2.8 at 10.6 eV and 3.8 at 13.3 eV.", "Spin–orbit coupling, which is left out, narrows the least direct gap by 0.07 eV, and may move the onsets by as much.", "The remaining notes are on the crystal's structure and ground state.", "The crystal lies 9 meV per atom above another structure of this formula, one built by analogy with a form of BaZrF₆, in space group P2_1/c."]}, "run_times": {"this_property": ["HSE06 single point with band energies (16 atoms, 36 k-points, bands at 6 k-points): 26 s on 16 vCPUs (Intel Xeon).", "r²SCAN single point with independent-particle optics, 2 runs (16 atoms, 72 k-points): 12 s (1 k-point for the optics, 61 empty bands) and 5.6 min (81 empty bands) on 4 vCPUs (AMD EPYC).", "Together these used 30 vCPU-minutes."]}}